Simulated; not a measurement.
{"series": "X–H → bare X + H on a nearby anion (X is the site's own atom), at the dangling bond that H166 leaves in a stack of Si₃N₄ on the polar faces of Al₀.₂₅Ga₀.₇₅N, and in stacks of the same bonding, by the channel's share of Al", "what_changes": "the channel's share of Al", "about": "These values are gathered from the members' own records, and the series may have further members that aren't given here. A pair of members is compared in the methods that have both. The methods disagree on it if two put it in opposite orders, each by more than any stated margin, and it's otherwise too close to tell if one is within that margin. Signs are counted likewise. A percentage is null where the mean size is within the margin. Agreement between methods doesn't show that they're right.", "quantities": [{"quantity": "the barrier from the start, in eV", "methods_and_checks": ["Plane-wave PAW DFT, with waves that fade out about a cutoff of 510 eV and end at 561, the one k-point (¼, ¼, ¼) and 0.01 eV of Gaussian smearing. A learned potential proposed each route, and r²SCAN and HSE06 each relaxed its ends and its elastic band, unless a member's note says otherwise. The other hybrids are single points on HSE06's path, and the other functionals on r²SCAN's. Each member has its own lowest route, so the partner atoms can differ, as well as what the series changes. A route has a start and an end. Each is this route's own local minimum, with the reactants or the products side by side, and their lowest form can lie well under it. Against 10 measured activation energies of H₂'s reaction with dangling bonds and of the H's loss, with zero-point terms, HSE06 was 0.35 eV off on average (16% of their size). That missed our marks, but beat predicting no change between like cases. The others' mean misses were: HISS 0.36 eV (17%), r²SCAN 0.39 eV (18%). At the Si and Ge of a channel, its barriers counted from H₂ in the gas were on average 0.33 eV too low (21%), and its energies to free an H atom 0.48 eV too high (18%). Some of the measured barriers count from H₂ dissolved in the oxide, which could move that first error by 0.1 eV (6%) either way. Those are all in Si, SiGe, SiC or SiO₂, and no other material's, passivant's or step's energy was checked."], "members": [{"member": "0%: a dangling bond on Si, backed by three N, with GaN", "note": "In HSE06 the path passes a well of at least 0.42 eV, so it is more than one step, and only one of its tops was climbed.", "HSE06": 2.05, "HISS": 2.32, "r²SCAN": 2.04, "RPBE": 1.84}, {"member": "25%: a dangling bond on Si, backed by three N, with Al₀.₂₅Ga₀.₇₅N", "HSE06": 2.1, "HISS": 2.36, "r²SCAN": 2.08, "RPBE": 1.89}], "agreement": {"margin": 0.05, "all methods": {"on_each_member's_sign": {"agree": 2, "disagree": 0}, "on_each_pair's_order": {"agree": 0, "disagree": 0, "too_close_to_tell": 1}}, "HISS against HSE06": {"on_each_member's_sign": {"agree": 2, "disagree": 0}, "on_each_pair's_order": {"agree": 0, "disagree": 0, "too_close_to_tell": 1}, "mean_difference": 0.265, "mean_absolute_difference_as_percent_of_the_mean_size": 12.8, "mean_absolute_difference_in_changes_between_members_as_percent_of_their_mean_size": 20.0}, "r²SCAN against HSE06": {"on_each_member's_sign": {"agree": 2, "disagree": 0}, "on_each_pair's_order": {"agree": 0, "disagree": 0, "too_close_to_tell": 1}, "mean_difference": -0.015, "mean_absolute_difference_as_percent_of_the_mean_size": 0.7, "mean_absolute_difference_in_changes_between_members_as_percent_of_their_mean_size": 20.0}, "RPBE against HSE06": {"on_each_member's_sign": {"agree": 2, "disagree": 0}, "on_each_pair's_order": {"agree": 0, "disagree": 0, "too_close_to_tell": 1}, "mean_difference": -0.21, "mean_absolute_difference_as_percent_of_the_mean_size": 10.1, "mean_absolute_difference_in_changes_between_members_as_percent_of_their_mean_size": 0.0}}}, {"quantity": "the reverse barrier, in eV", "methods_and_checks": ["Plane-wave PAW DFT, with waves that fade out about a cutoff of 510 eV and end at 561, the one k-point (¼, ¼, ¼) and 0.01 eV of Gaussian smearing. A learned potential proposed each route, and r²SCAN and HSE06 each relaxed its ends and its elastic band, unless a member's note says otherwise. The other hybrids are single points on HSE06's path, and the other functionals on r²SCAN's. Each member has its own lowest route, so the partner atoms can differ, as well as what the series changes. A route has a start and an end. Each is this route's own local minimum, with the reactants or the products side by side, and their lowest form can lie well under it. Against 10 measured activation energies of H₂'s reaction with dangling bonds and of the H's loss, with zero-point terms, HSE06 was 0.35 eV off on average (16% of their size). That missed our marks, but beat predicting no change between like cases. The others' mean misses were: HISS 0.36 eV (17%), r²SCAN 0.39 eV (18%). At the Si and Ge of a channel, its barriers counted from H₂ in the gas were on average 0.33 eV too low (21%), and its energies to free an H atom 0.48 eV too high (18%). Some of the measured barriers count from H₂ dissolved in the oxide, which could move that first error by 0.1 eV (6%) either way. Those are all in Si, SiGe, SiC or SiO₂, and no other material's, passivant's or step's energy was checked."], "members": [{"member": "0%: a dangling bond on Si, backed by three N, with GaN", "note": "In HSE06 the path passes a well of at least 0.42 eV, so it is more than one step, and only one of its tops was climbed.", "HSE06": 0.65, "HISS": 0.73, "r²SCAN": 0.59, "RPBE": 0.61}, {"member": "25%: a dangling bond on Si, backed by three N, with Al₀.₂₅Ga₀.₇₅N", "HSE06": 0.69, "HISS": 0.76, "r²SCAN": 0.62, "RPBE": 0.66}], "agreement": {"margin": 0.05, "all methods": {"on_each_member's_sign": {"agree": 2, "disagree": 0}, "on_each_pair's_order": {"agree": 0, "disagree": 0, "too_close_to_tell": 1}}, "HISS against HSE06": {"on_each_member's_sign": {"agree": 2, "disagree": 0}, "on_each_pair's_order": {"agree": 0, "disagree": 0, "too_close_to_tell": 1}, "mean_difference": 0.075, "mean_absolute_difference_as_percent_of_the_mean_size": 11.2, "mean_absolute_difference_in_changes_between_members_as_percent_of_their_mean_size": null}, "r²SCAN against HSE06": {"on_each_member's_sign": {"agree": 2, "disagree": 0}, "on_each_pair's_order": {"agree": 0, "disagree": 0, "too_close_to_tell": 1}, "mean_difference": -0.065, "mean_absolute_difference_as_percent_of_the_mean_size": 9.7, "mean_absolute_difference_in_changes_between_members_as_percent_of_their_mean_size": null}, "RPBE against HSE06": {"on_each_member's_sign": {"agree": 2, "disagree": 0}, "on_each_pair's_order": {"agree": 0, "disagree": 0, "too_close_to_tell": 1}, "mean_difference": -0.035, "mean_absolute_difference_as_percent_of_the_mean_size": 5.2, "mean_absolute_difference_in_changes_between_members_as_percent_of_their_mean_size": null}}}, {"quantity": "the reaction energy, in eV", "methods_and_checks": ["Plane-wave PAW DFT, with waves that fade out about a cutoff of 510 eV and end at 561, the one k-point (¼, ¼, ¼) and 0.01 eV of Gaussian smearing. A learned potential proposed each route, and r²SCAN and HSE06 each relaxed its ends and its elastic band, unless a member's note says otherwise. The other hybrids are single points on HSE06's path, and the other functionals on r²SCAN's. Each member has its own lowest route, so the partner atoms can differ, as well as what the series changes. A route has a start and an end. Each is this route's own local minimum, with the reactants or the products side by side, and their lowest form can lie well under it. Against 10 measured activation energies of H₂'s reaction with dangling bonds and of the H's loss, with zero-point terms, HSE06 was 0.35 eV off on average (16% of their size). That missed our marks, but beat predicting no change between like cases. The others' mean misses were: HISS 0.36 eV (17%), r²SCAN 0.39 eV (18%). At the Si and Ge of a channel, its barriers counted from H₂ in the gas were on average 0.33 eV too low (21%), and its energies to free an H atom 0.48 eV too high (18%). Some of the measured barriers count from H₂ dissolved in the oxide, which could move that first error by 0.1 eV (6%) either way. Those are all in Si, SiGe, SiC or SiO₂, and no other material's, passivant's or step's energy was checked."], "members": [{"member": "0%: a dangling bond on Si, backed by three N, with GaN", "note": "In HSE06 the path passes a well of at least 0.42 eV, so it is more than one step, and only one of its tops was climbed.", "HSE06": 1.4, "HISS": 1.59, "r²SCAN": 1.45, "RPBE": 1.23}, {"member": "25%: a dangling bond on Si, backed by three N, with Al₀.₂₅Ga₀.₇₅N", "HSE06": 1.41, "HISS": 1.59, "r²SCAN": 1.46, "RPBE": 1.24}], "agreement": {"margin": 0.05, "all methods": {"on_each_member's_sign": {"agree": 2, "disagree": 0}, "on_each_pair's_order": {"agree": 0, "disagree": 0, "too_close_to_tell": 1}}, "HISS against HSE06": {"on_each_member's_sign": {"agree": 2, "disagree": 0}, "on_each_pair's_order": {"agree": 0, "disagree": 0, "too_close_to_tell": 1}, "mean_difference": 0.185, "mean_absolute_difference_as_percent_of_the_mean_size": 13.2, "mean_absolute_difference_in_changes_between_members_as_percent_of_their_mean_size": null}, "r²SCAN against HSE06": {"on_each_member's_sign": {"agree": 2, "disagree": 0}, "on_each_pair's_order": {"agree": 0, "disagree": 0, "too_close_to_tell": 1}, "mean_difference": 0.05, "mean_absolute_difference_as_percent_of_the_mean_size": 3.6, "mean_absolute_difference_in_changes_between_members_as_percent_of_their_mean_size": null}, "RPBE against HSE06": {"on_each_member's_sign": {"agree": 2, "disagree": 0}, "on_each_pair's_order": {"agree": 0, "disagree": 0, "too_close_to_tell": 1}, "mean_difference": -0.17, "mean_absolute_difference_as_percent_of_the_mean_size": 12.1, "mean_absolute_difference_in_changes_between_members_as_percent_of_their_mean_size": null}}}, {"quantity": "the top's height over the separated reactants, with the site neutral, any molecule in the gas and any carrier at the band edge of the material that each member names, in eV", "methods_and_checks": ["Plane-wave PAW DFT, with waves that fade out about a cutoff of 510 eV and end at 561, the one k-point (¼, ¼, ¼) and 0.01 eV of Gaussian smearing. A learned potential proposed each route, and r²SCAN and HSE06 each relaxed its ends and its elastic band, unless a member's note says otherwise. The other hybrids are single points on HSE06's path, and the other functionals on r²SCAN's. Each member has its own lowest route, so the partner atoms can differ, as well as what the series changes. A route has a start and an end. Each is this route's own local minimum, with the reactants or the products side by side, and their lowest form can lie well under it. Against 10 measured activation energies of H₂'s reaction with dangling bonds and of the H's loss, with zero-point terms, HSE06 was 0.35 eV off on average (16% of their size). That missed our marks, but beat predicting no change between like cases. The others' mean misses were: HISS 0.36 eV (17%), r²SCAN 0.39 eV (18%). At the Si and Ge of a channel, its barriers counted from H₂ in the gas were on average 0.33 eV too low (21%), and its energies to free an H atom 0.48 eV too high (18%). Some of the measured barriers count from H₂ dissolved in the oxide, which could move that first error by 0.1 eV (6%) either way. Those are all in Si, SiGe, SiC or SiO₂, and no other material's, passivant's or step's energy was checked."], "members": [{"member": "0%: a dangling bond on Si, backed by three N, with GaN", "note": "In HSE06 the path passes a well of at least 0.42 eV, so it is more than one step, and only one of its tops was climbed.", "HSE06": 2.05, "HISS": 2.32, "r²SCAN": 2.04, "RPBE": 1.84}, {"member": "25%: a dangling bond on Si, backed by three N, with Al₀.₂₅Ga₀.₇₅N", "HSE06": 2.1, "HISS": 2.36, "r²SCAN": 2.08, "RPBE": 1.89}], "agreement": {"margin": 0.05, "all methods": {"on_each_member's_sign": {"agree": 2, "disagree": 0}, "on_each_pair's_order": {"agree": 0, "disagree": 0, "too_close_to_tell": 1}}, "HISS against HSE06": {"on_each_member's_sign": {"agree": 2, "disagree": 0}, "on_each_pair's_order": {"agree": 0, "disagree": 0, "too_close_to_tell": 1}, "mean_difference": 0.265, "mean_absolute_difference_as_percent_of_the_mean_size": 12.8, "mean_absolute_difference_in_changes_between_members_as_percent_of_their_mean_size": 20.0}, "r²SCAN against HSE06": {"on_each_member's_sign": {"agree": 2, "disagree": 0}, "on_each_pair's_order": {"agree": 0, "disagree": 0, "too_close_to_tell": 1}, "mean_difference": -0.015, "mean_absolute_difference_as_percent_of_the_mean_size": 0.7, "mean_absolute_difference_in_changes_between_members_as_percent_of_their_mean_size": 20.0}, "RPBE against HSE06": {"on_each_member's_sign": {"agree": 2, "disagree": 0}, "on_each_pair's_order": {"agree": 0, "disagree": 0, "too_close_to_tell": 1}, "mean_difference": -0.21, "mean_absolute_difference_as_percent_of_the_mean_size": 10.1, "mean_absolute_difference_in_changes_between_members_as_percent_of_their_mean_size": 0.0}}}]}